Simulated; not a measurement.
{"formula": "Gd0.75Er0.25PdSi", "space_group": "Pmmn", "property": "random alloy", "of": {"alloy": "Gd1-xErxPdSi", "x": 0.25}, "method": {"name": "r²SCAN on a special quasirandom cell of 48 atoms, at 0 K and without the entropy of mixing", "program": "Our DFT code, and icet 4.0 for the arrangement", "known_error": "We have no test on such alloys, and in our tests on eight alloys of two metals, the mixing energy missed the measured or fitted one by 17 meV per atom on average, and by 48 in Cu–Au."}, "notes": ["Holding 4f in the core leaves false steps in volume: in our tests on insulators it was about 2% too large with Pr or Nd and 1 to 2% too small with Dy to Tm, against about 0.5% too large with La, Y or Lu. So the end members' difference in size, and the mixing energy that comes from it, can be far off where that difference is small.", "The cell's spins were started in the antiferromagnetic order that was found for GdPdSi. No other start was tried, so a lower state may exist, and a real alloy's spins may be disordered. The mixing energy is taken from each end member's own lowest state, which for ErPdSi has no moments.", "All these orders and moments are of the electrons outside the 4f shells of Er, which are held in the core. Real 4f moments add to or oppose them, and can outweigh them.", "The cell holds only 4 Er atoms, so it is a rough stand-in for a random alloy.", "Er could take 3 kinds of site, and which it prefers wasn't sought.", "Er is calculated as trivalent, with its 4f electrons held in the core, so their moment and levels are left out. Its PAW file is pslibrary's, regenerated with an added f projector that was set by agreement with VASP.", "Holding 4f in the core leaves false steps in formation energy from one lanthanide to the next. Gd's and Lu's, with 4f in the valence, are 0.15 and 0.2 too weak on that scale. The steps are smaller in alloys. A frozen 4f shell overstates the lanthanides' contraction."], "values": {"mixing_energy_meV_per_atom": 2.0, "interaction_parameter_eV_per_shared_site": 0.032, "formation_energy_eV_per_atom": -1.009, "net_spin_moment_without_the_4f_moments_of_Er_μB_per_atom": null, "mean_sizes_of_spin_moments_in_atomic_spheres_without_the_4f_moments_of_Er_μB": {"Gd": 7.07}, "density_g_per_cm3": 8.62, "volume_Å3_per_atom": 18.9, "volume_above_vegards_law_percent": 0.0}, "structure": {"origin_choice": 2, "cell": {"a": 4.331, "b": 14.064, "c": 7.448}, "sites": [[{"Gd": 0.75, "Er": 0.25}, "2a", 0.25, 0.25, 0.1991], [{"Gd": 0.75, "Er": 0.25}, "2b", 0.25, 0.75, 0.2077], [{"Gd": 0.75, "Er": 0.25}, "4e", 0.25, 0.0023, 0.2899], ["Pd", "4e", 0.25, 0.1414, 0.5763], ["Pd", "4e", 0.25, 0.5943, 0.9185], ["Si", "4e", 0.25, 0.1037, 0.9076], ["Si", "4e", 0.25, 0.6584, 0.5904]], "relaxed_in": "r²SCAN", "starting_structure": "one between the relaxed GdPdSi and ErPdSi, both begun in the structure of GdPdSi, which is a calculated one from the Open Quantum Materials Database"}, "ground_state": {"method": "r²SCAN", "program": "our DFT code", "energy_above_hull_meV_per_atom": 2}, "notes_on_the_results": {"notes": ["The mixing energy takes the end members on the cell's own k-points, and would be 1.8 meV per atom with them on their usual meshes. In our tests on small cells of metals, the k-points left errors of up to 4 meV per atom in the mixing energy.", "The cell's net moment of 0.30 μB per atom doesn't count as a value, since it depends on how this one arrangement shares the atoms between the two directions of spin.", "The structure is the supercell's average, in GdPdSi's symmetry, and the atoms lie up to 0.06 Å from its sites. A learned potential took the relaxation's first steps, and DFT finished it.", "The formation energy is relative to hcp Er (taken without spin, though weak 5d moments would lower that metal by about 20 meV per atom in r²SCAN with 4f frozen), ferromagnetic hcp Gd, fcc Pd (ferromagnetic in r²SCAN, unlike the real metal; the moments lower that metal by about 10 meV per Pd atom) and diamond Si."]}, "run_times": {"this_property": ["The learned potential PET-OMat, first guess at the structure, which DFT may not use, 2 runs (24 atoms): 8 to 9 s each on 4 vCPUs (AMD EPYC).", "Our DFT code, r²SCAN single point, 2 runs (24 atoms, spin-polarised): 44 s (24 k-points) and 69 s (30 k-points) on 4 vCPUs.", "Our DFT code, r²SCAN single point, 71 runs: from 10 s (24 atoms, 112 k-points, light settings) to 5.1 min (48 atoms, 120 k-points, spin-polarised) on 16 vCPUs, summing to 59 min.", "Our DFT code, r²SCAN relaxation, 4 runs: from 15 s (24 atoms, 135 k-points, 5 steps) to 5.3 min (48 atoms, 60 k-points, spin-polarised, 5 steps) on 16 vCPUs (AMD EPYC), summing to 7.3 min.", "Our DFT code, r²SCAN single point with band energies, 2 runs (24 atoms): 36 s (112 k-points, bands at 127 k-points) and 3.9 min (216 k-points, bands at 115 k-points, spin-polarised) on 16 vCPUs (AMD EPYC).", "The learned potential PET-OMat, relaxations of the shaken end members, with the choice of their supercell (48 atoms): 24 s on 4 vCPUs (AMD EPYC).", "icet and the learned potential PET-OMat, search for a special quasirandom structure, and its relaxation to start DFT from (48 atoms): 28 s on 4 vCPUs (AMD EPYC).", "Together these used 19 vCPU-hours.", "Its runs, timed or not, include those on its pure end members."]}}